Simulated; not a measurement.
{"formula": "Li2AgSb", "space_group": "F-43m", "property": "phonon spectrum", "method": {"name": "harmonic phonons by finite displacements in r²SCAN", "program": "Our DFT code for the forces and phonopy 4.13 for the interpolation, with our own scripts for the force constants and sums", "known_error": "In our tests of r²SCAN, 11 of 136 crystals with a measured structure had an imaginary mode, and in 7 crystals whose lowest mode was at 20i to 73i cm⁻¹, VASP's lay within 9 cm⁻¹ of it."}, "notes": ["The force constants are from frozen waves at 6 distinct wavevectors, on a superlattice that is at least 13 Å across.", "The LO–TO splitting is from Born charges and ε∞ found by perturbation theory in our DFT code with r²SCAN.", "The optical frequencies at Γ are without the shift of the longitudinal modes.", "The zone's boundary is listed only where a wave doubles the cell.", "The dispersion's lines are in the reciprocal axes of the conventional cell, and run from Γ up to the wave that doubles the primitive cell. A point with * is interpolated, which is least sure for the lowest branches, and can make a real mode imaginary. At ζ = 0 the longitudinal modes have their shift for that direction.", "A negative frequency is an imaginary one.", "The values leave out spin–orbit coupling.", "The remaining notes are on the crystal's structure and ground state.", "With spin–orbit coupling a gap in r²SCAN is usually too narrow, so it needn't be nearer the real one than the gap without."], "caution": "Some of these results are doubtful; see the notes after them.", "structure": {"cell": {"a": 6.615}, "sites": [["Li", "4a", 0, 0, 0], ["Li", "4c", 0.25, 0.25, 0.25], ["Ag", "4b", 0.5, 0.5, 0.5], ["Sb", "4d", 0.75, 0.75, 0.75]], "relaxed_in": "r²SCAN", "starting_structure": "a measured one from the Crystallography Open Database"}, "values": {"has_imaginary_modes": true, "most_imaginary_frequency_cm-1": -19, "most_imaginary_at": "X", "highest_frequency_cm-1": 360, "optical_frequencies_at_gamma_cm-1": [107, 107, 107, 194, 194, 194, 304, 304, 304], "highest_longitudinal_frequency_at_gamma_cm-1": 305, "frequencies_at_zone_boundary_cm-1": {"X": [-19, -19, 93, 123, 123, 130, 179, 179, 230, 305, 315, 315], "L": [40, 40, 80, 102, 102, 133, 189, 189, 214, 318, 318, 360]}, "dispersion_cm-1": {"(ζ, 0, 0)": {"ζ = 0": [0, 0, 0, 107, 107, 114, 194, 194, 244, 304, 304, 305], "ζ = 1/4*": [34, 34, 39, 104, 104, 117, 191, 191, 245, 305, 306, 306], "ζ = 1/2": [47, 47, 69, 104, 104, 124, 187, 187, 242, 306, 310, 310], "ζ = 3/4*": [26, 26, 87, 116, 116, 129, 182, 182, 234, 306, 314, 314], "ζ = 1": [-19, -19, 93, 123, 123, 130, 179, 179, 230, 305, 315, 315]}, "(ζ, ζ, 0)": {"ζ = 0": [0, 0, 0, 107, 107, 114, 194, 194, 244, 304, 304, 305], "ζ = 1/4*": [15, 46, 60, 109, 111, 114, 189, 189, 236, 303, 308, 318], "ζ = 1/2": [17, 59, 70, 117, 118, 131, 177, 188, 226, 296, 314, 342], "ζ = 3/4*": [13, 58, 83, 115, 122, 137, 175, 182, 228, 290, 315, 335], "ζ = 1": [-19, -19, 93, 123, 123, 130, 179, 179, 230, 305, 315, 315]}, "(ζ, ζ, ζ)": {"ζ = 0": [0, 0, 0, 107, 107, 114, 194, 194, 244, 304, 304, 305], "ζ = 1/8*": [20, 20, 45, 107, 107, 115, 191, 191, 240, 305, 305, 309], "ζ = 1/4*": [32, 32, 70, 107, 107, 122, 189, 189, 227, 310, 310, 326], "ζ = 3/8*": [38, 38, 76, 104, 104, 132, 188, 188, 216, 315, 315, 349], "ζ = 1/2": [40, 40, 80, 102, 102, 133, 189, 189, 214, 318, 318, 360]}}, "density_of_states": {"bin_width_cm-1": 20, "percent_of_modes": [1, 6, 9, 7, 1, 15, 10, 0, 4, 13, 1, 7, 0, 0, 4, 14, 4, 3, 0], "percent_imaginary": 0.1}, "mean_frequency_cm-1": null, "zero_point_energy_meV_per_atom": null, "vibrational_entropy_J_per_K_mol_atoms": null, "isochoric_heat_capacity_J_per_K_mol_atoms": null}, "ground_state": {"method": "r²SCAN", "program": "our DFT code", "energy_above_hull_meV_per_atom": 0, "magnetic_order": "none"}, "notes_on_the_results": {"notes": ["There are imaginary modes at 1 of the 6 wavevectors that were calculated. The lowest calculated mode is 19i cm⁻¹ at X. It has 55% of its kinetic energy on Ag, 35% on Sb and 10% on Li, and moves the atoms mostly across the wavevector. Li moves furthest. So the crystal would probably distort at 0 K, unless zero-point motion prevents it. Heat can make such a structure stable, which harmonic phonons can't show.", "The sums over the modes don't count as values, since they need every mode to be real. With every imaginary mode, which is 0.1% of all, taken as a real one of the same size, the sums over the zone give a mean frequency of 171 cm⁻¹, a zero-point energy of 31.8 meV per atom, and at 298 K an entropy of 36.2 and a heat capacity of 23.2 J/(K·mol of atoms). The lowest gap in the spectrum runs from 93 to 102 cm⁻¹.", "The remaining notes are on the crystal's structure and ground state.", "Learned potentials relaxed some other structures of this formula and put them higher, and DFT didn't calculate them, so one may still be lower.", "Without spin–orbit coupling, a narrow gap in r²SCAN of a compound of Sb, Te, Hg or Tl can be too wide as well as too narrow."]}, "run_times": {"this_property": ["Our DFT code, r²SCAN single point, 5 runs (4 atoms, 1,024 k-points): 8 to 26 s each on 4 vCPUs (AMD EPYC), summing to 1.8 min.", "Our DFT code, r²SCAN single point, 14 runs: from 9 s (8 atoms, 512 k-points) to 34 s (16 atoms, 256 k-points) on 16 vCPUs (AMD EPYC), summing to 5.1 min.", "Our DFT code, r²SCAN DFPT permittivity and Born charges with their ground state (4 atoms, 8×8×8 k-mesh, further k-points of its own for the field's response): 24 s on 4 vCPUs (AMD EPYC).", "phonopy, phonon spectrum and thermal properties from given force constants (4 atoms): 2 s on 4 vCPUs (AMD EPYC).", "phonopy, phonon density of states from given force constants (4 atoms): 3 s on 4 vCPUs (AMD EPYC).", "phonopy, phonon dispersion from given force constants (4 atoms): 2 s on 4 vCPUs (AMD EPYC).", "Together these used 91 vCPU-minutes."]}}